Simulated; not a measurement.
{"formula": "Rb5Tl3O", "space_group": "Cmcm", "property": "elastic stiffness", "method": {"name": "r²SCAN, from the stresses under small strains with the atoms relaxed, at 0 K", "program": "dft", "known_error": "In our tests of r²SCAN on semiconductors and insulators without moments, the bulk modulus was typically 6% from the measured one (167 crystals), and the shear modulus 4%, mostly too high (57). The strained cells have tetrahedra with Blöchl's correction."}, "notes": ["The values leave out spin–orbit coupling."], "caution": "Some of these results are doubtful; see the notes after them.", "structure": {"cell": {"a": 8.717, "b": 34.181, "c": 9.144}, "sites": [["Rb", "8f", 0, 0.0514, 0.0351], ["Rb", "8f", 0, 0.1797, 0.0371], ["Rb", "8g", 0.1994, 0.4932, 0.25], ["Rb", "8g", 0.223, 0.7658, 0.25], ["Rb", "8g", 0.2401, 0.3717, 0.25], ["Tl", "8f", 0, 0.3177, 0.564], ["Tl", "8f", 0, 0.4215, 0.5468], ["Tl", "8g", 0.204, 0.626, 0.25], ["O", "4c", 0, 0.8241, 0.25], ["O", "4c", 0, 0.9902, 0.25]], "relaxed_in": "r²SCAN", "starting_structure": "a measured one from the Crystallography Open Database"}, "values": {"bulk_modulus_GPa": null, "shear_modulus_GPa": null, "young_modulus_GPa": null, "poisson_ratio": null, "elastically_stable": null, "elastic_constants_GPa": null, "density_g_per_cm3": 5.15}, "ground_state": {"method": "r²SCAN", "program": "dft", "energy_above_hull_meV_per_atom": 0, "magnetic_order": "none"}, "notes_on_the_results": {"notes": ["A strain of about 1% moves atoms by up to 0.26 Å, too far for the stresses to be taken as linear in it, so there are no reliable elastic constants. The crystal is very soft along that motion, or unstable. Atoms of the site Tl3, counting that element's sites in the structure's order, move furthest, one of them roughly along c, under the strain ε₂ = +1%, ε₅ = −1.5% (x along a and y in the plane of a and b).", "A linear fit to the stresses all the same gives, in GPa, C₁₁ = 23.6, C₁₂ = 6.2, C₁₃ = 9.3, C₂₂ = 13.5, C₂₃ = 4.6, C₃₃ = 23.4, C₄₄ = 6.0, C₅₅ = 0.5, C₆₆ = 6.3 (atoms relaxed under strains of about 1%, x along a and y in the plane of a and b). Hill's mean of those gives a bulk modulus of 10.6 GPa and a shear modulus of 3.6 GPa. These numbers may be far off, and don't count as results.", "The remaining notes are on the crystal's structure and ground state.", "The ground state's band edges weren't searched for again with spin–orbit coupling, so its gap with that may be too wide.", "In r²SCAN, a gap as narrow as this crystal's is often half the real one, or less."]}, "run_times": {"this_property": ["r²SCAN relaxation in a fixed cell for the elastic constants, 6 runs (36 atoms, 7×7×7 k-mesh): from 4.0 min (6 steps) to 9.8 min (5 steps) on 16 vCPUs, summing to 45 min."]}}